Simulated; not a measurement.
{"material": "Pm-3m ScPt(111) on P6₃/mmc AuSn(10-11)", "family": "joints between two conductors", "design": {"substrate": "AuSn", "film": "ScPt", "fit": 1}, "method": "One abrupt interface between two stoichiometric slabs in vacuum, at 0 K, with the film strained to the substrate. Indices are on the axes of each space group's standard setting. Each crystal was relaxed beforehand in r²SCAN+rVV10 in VASP. The learned potential PET-MAD ranked its faces and endings, and with D3 chose the arrangement, and but for magnetic metals and some other magnets set the film's thinning and inner displacements and each slab's far face, which DFT holds as they are. r²SCAN+rVV10 in our DFT code (PAW, 480 eV, dipole correction) relaxed up to 6 Å on each side of the interface, and the same atoms of each slab alone, for up to three pairs of endings. The values are those of the pair with the highest work of separation less the cost of its two cuts, which is the potential's less what the bare slabs gain in DFT.", "check_against_measurements": {"summary": "The works were compared with published values for 30 pairs. The 6 pairs of solid elements, whose values rest on estimated surface energies, were 0.27 J/m² off (root mean square), but the 24 of a metal on a carbide, nitride or boride, mostly measured as liquid drops and then raised by 28% (the median by which the solid metals' calculated surface energies exceed their liquids' measured surface tensions), were 1.3 J/m² too high on average, and their differences hardly beat predicting none (1.15 against 1.26 J/m²). The work functions of 41 faces, nearly all of elements, were 0.31 eV off, and 0.11 eV too low on average. Works between other compounds, and the distance, are unchecked. About a fifth of the library was added after this comparison: most of its magnets, ordered alloys and semimetals, every crystal of over 24 atoms, and those with Pr, Nd or a noble gas.", "properties": {"work of separation": {"bar": "missed, with an error in a change of 1.18 J/m², against a bar of 0.45 and 1.44 for predicting no change", "least_change_taken_as_resolved": "1.45 J/m²"}, "contact potential": {"bar": "missed, with an error in a change of 0.41 eV, against a bar of 0.30 and 0.82 for predicting no change", "least_change_taken_as_resolved": "0.45 eV"}}}, "warnings": ["Nothing tests how far the two crystals would react in time, or whether this interface could be grown. Other faces, endings or oxygen contents can give very different values."], "caution": "Some of these results are doubtful; see the notes after them.", "substrate": {"formula": "AuSn", "space_group": "P6_3/mmc", "lattice_lengths_A": [4.334, 4.334, 5.586], "face": "(10-11)", "cells_in_the_ending": 1, "outer_planes_before_relaxing": "Au, AuSn at 1.4 Å, Sn at 1.8 Å", "on_the_relaxed_bare_face": "each element's outermost atom lies at a depth of 0.0 Å for Au and 0.7 Å for Sn", "bare_work_function_eV": 4.64}, "film": {"formula": "ScPt", "space_group": "Pm-3m", "lattice_lengths_A": [3.282, 3.282, 3.282], "face": "(111)", "cells_in_the_ending": 1, "outer_planes_before_relaxing": "Sc, Pt at 0.9 Å, Sc at 1.9 Å, Pt at 2.8 Å", "on_the_relaxed_bare_face": "each element's outermost atom lies at a depth of 0.0 Å for Sc and 0.9 Å for Pt", "note": "The lattice lengths are the unstrained crystal's, and the bare levels the strained film's.", "bare_work_function_eV": 2.78}, "fit": "6 cells of ScPt(111) on 4 of AuSn(10-11), with [10-1] along [01-1-1], in 116.7 Å² and 148 atoms; the film is strained by +4.0% and +0.2% in the plane and −1.5% along its normal", "values": {"work_of_separation_J_per_m2": 2.52, "shortest_distance_across_A": 2.74, "contact_potential_eV": -1.85}, "standard_errors": {}, "definitions": {"work_of_separation_J_per_m2": "The energy to part the interface into two relaxed slabs, with the film still strained.", "shortest_distance_across_A": "The shortest distance between an atom of the substrate and one of the film.", "contact_potential_eV": "The film's work function less the substrate's, on the bare faces that join."}, "search": ["the learned potential PET-MAD, with D3's dispersion, relaxed 64 placings of 4 pairs of endings, and has a work of separation of 2.59 J/m² for this one", "AuSn ends, before relaxing and in one cell of its face, in Au, AuSn at 1.4 Å, Sn at 1.8 Å", "ScPt ends, before relaxing and in one cell of its face, in Sc, Pt at 0.9 Å, Sc at 1.9 Å, Pt at 2.8 Å"], "other_endings": ["in the same DFT with ScPt ending in Pt, Sc at 0.9 Å, Pt at 1.9 Å, Sc at 2.8 Å, which ranks 0.14 J/m² behind: contact potential −0.32 eV and work of separation 2.38 J/m², with a bare work function of 4.32 eV for ScPt and Pt–Sn nearest across (its joined cell's furthest atom, of Au, moved 2.57 Å; less sure, for a rearranged joined cell)", "in the same DFT with AuSn ending in AuSn, Sn at 0.5 Å, Au at 1.8 Å and ScPt ending in Pt, Sc at 0.9 Å, Pt at 1.9 Å, Sc at 2.8 Å, which ranks 0.31 J/m² behind: contact potential −0.08 eV and work of separation 2.22 J/m², with a bare work function of 4.40 eV for AuSn, a bare work function of 4.32 eV for ScPt and Pt–Sn nearest across (its joined cell's furthest atom, of Pt, moved 0.72 Å)"], "bonding": "shortest distance across 2.74 Å (Sc–Au, the film's atom first); contacts within 1.17 times their covalent radii and 0.7 Å of both atoms' shortest: Sc–Au 19.7 per nm² at 2.74–3.10 Å, Pt–Au 4.3 per nm² at 2.81–3.16 Å, Pt–Sn 1.7 per nm² at 2.82–3.21 Å, Sc–Sn 11.1 per nm² at 2.98–3.44 Å", "structure": {"cell_A": [[-6.501, 6.73, 0.0], [-10.836, -6.73, 0.0], [0.0, 0.0, 38.4]], "symbols": "Sn Au Sn Au Sn Au Sn Au Sn Au Sn Au Sn Au Sn Au Sn Au Sn Au Sn Au Sn Au Sn Au Sn Au Sn Au Sn Au Sn Au Sn Au Sn Au Sn Au Sn Au Sn Au Sn Au Sn Au Sn Au Sn Au Sn Au Sn Au Sn Au Sn Au Sn Au Sn Au Pt Sc Pt Sc Pt Sc Pt Sc Pt Sc Pt Sc Pt Sc Pt Sc Pt Sc Pt Sc Pt Sc Pt Sc Pt Sc Pt Sc Pt Sc Pt Sc Pt Sc Pt Sc Pt Sc Pt Sc Pt Sc Pt Sc Pt Sc Pt Sc Pt Sc Pt Sc Pt Sc Pt Sc Pt Sc Pt Sc Pt Sc Pt Sc Pt Sc Pt Sc Pt Sc Pt Sc Pt Sc Pt Sc Pt Sc Pt Sc Pt Sc Pt Sc", "substrate_atoms": 64, "positions_from_the_learned_potential_A": [[-10.83, 1.29, 7.39], [-6.49, -3.55, 7.7], [-4.32, -1.92, 7.77], [-13.0, 0.57, 9.12], [-6.5, -3.67, 10.5], [-4.33, -1.83, 10.68], [-6.5, 0.04, 10.89], [-10.84, 2.54, 12.26], [-4.35, -1.68, 13.58], [-10.79, 0.19, 13.76], [-13.0, 2.06, 14.11], [-6.4, -2.24, 15.47], [-10.77, 0.61, 16.49], [-13.11, 2.15, 18.13], [-10.79, 3.89, 17.19], [-12.91, -0.84, 17.59], [-6.5, 1.29, 7.39], [-8.66, 3.18, 7.7], [-6.49, 4.81, 7.77], [-8.67, 0.57, 9.12], [-8.67, 3.06, 10.5], [-6.5, 4.9, 10.68], [-2.16, 0.04, 10.89], [-6.5, 2.54, 12.26], [-6.5, 5.06, 13.59], [-6.53, 0.12, 13.76], [-8.64, 1.99, 14.12], [-8.73, 4.4, 15.38], [-6.76, 0.43, 16.58], [-8.26, 2.7, 18.44], [-6.45, 4.27, 16.89], [-8.82, -0.36, 18.31], [-2.16, 1.29, 7.39], [-4.33, 3.18, 7.7], [-12.99, -1.92, 7.77], [-4.33, 0.57, 9.12], [-4.33, 3.06, 10.5], [-13.0, -1.83, 10.68], [-15.17, 0.04, 10.89], [-13.0, -4.19, 12.26], [-12.96, -1.63, 13.51], [-2.17, 0.12, 13.75], [-4.33, 2.02, 13.94], [-14.93, -2.11, 15.38], [-2.33, 0.36, 16.54], [-4.59, 2.16, 16.65], [-13.47, -3.48, 18.17], [-4.61, -0.21, 18.43], [-15.17, 1.29, 7.39], [-10.83, -3.55, 7.7], [-8.66, -1.92, 7.77], [-10.84, -6.16, 9.12], [-10.83, -3.67, 10.5], [-8.67, -1.83, 10.68], [-10.83, 0.04, 10.89], [-8.67, -4.19, 12.26], [-8.68, -1.73, 13.65], [-15.2, 0.17, 13.72], [-10.89, -4.67, 14.08], [-11.0, -2.07, 15.47], [-15.1, 0.66, 16.41], [-11.12, -4.39, 16.93], [-8.64, -2.88, 16.9], [-17.22, -0.01, 18.21], [-7.4, 0.77, 31.01], [-6.8, -1.89, 30.55], [-4.75, -0.01, 29.4], [-7.4, 0.72, 28.55], [-6.8, -1.91, 27.72], [-4.76, -0.05, 26.71], [-7.41, 0.68, 25.8], [-6.81, -1.94, 24.86], [-4.7, -0.03, 24.0], [-7.35, 0.69, 23.08], [-6.89, -1.96, 22.04], [-4.74, -0.15, 21.28], [-7.15, 0.63, 20.41], [-6.72, -1.98, 19.23], [-2.7, 1.89, 31.01], [-2.1, -0.76, 30.55], [-10.89, -5.62, 29.4], [-2.7, 1.84, 28.55], [-2.1, -0.79, 27.72], [-10.9, -5.66, 26.71], [-2.71, 1.8, 25.8], [-2.11, -0.82, 24.86], [-10.93, -5.65, 23.74], [-2.69, 1.78, 23.01], [-2.04, -0.87, 21.99], [-11.02, -5.61, 20.92], [-2.9, 1.55, 20.38], [-2.11, -1.27, 19.23], [-8.84, -3.72, 31.01], [-14.74, 0.36, 30.55], [-12.69, 2.23, 29.4], [-8.84, -3.77, 28.55], [-14.74, 0.33, 27.72], [-12.7, 2.2, 26.71], [-8.85, -3.81, 25.8], [-14.75, 0.3, 24.86], [-12.76, 2.19, 23.95], [-8.93, -3.81, 23.02], [-14.79, 0.25, 22.12], [-12.88, 2.18, 21.22], [-8.92, -3.79, 20.4], [-14.75, 0.23, 19.41], [-10.65, 4.13, 31.01], [-10.05, 1.48, 30.55], [-8.0, 3.36, 29.4], [-10.65, 4.08, 28.55], [-10.05, 1.46, 27.72], [-8.01, 3.32, 26.71], [-10.66, 4.04, 25.8], [-10.06, 1.42, 24.86], [-7.91, 3.35, 23.94], [-10.67, 4.03, 23.11], [-10.36, 1.43, 22.12], [-8.12, 3.11, 21.24], [-10.69, 4.01, 20.5], [-10.63, 1.46, 19.32], [-5.95, 5.25, 31.01], [-5.35, 2.6, 30.55], [-14.14, -2.25, 29.4], [-5.95, 5.2, 28.55], [-5.35, 2.58, 27.72], [-14.15, -2.29, 26.71], [-5.96, 5.16, 25.8], [-5.36, 2.54, 24.86], [-14.23, -2.38, 23.87], [-5.97, 5.19, 23.0], [-5.42, 2.57, 22.07], [-14.08, -2.46, 21.11], [-5.9, 5.03, 20.39], [-5.48, 2.5, 19.32], [-12.09, -0.36, 31.01], [-11.49, -3.01, 30.55], [-9.44, -1.13, 29.4], [-12.09, -0.41, 28.55], [-11.49, -3.03, 27.72], [-9.45, -1.17, 26.71], [-12.1, -0.45, 25.8], [-11.5, -3.06, 24.86], [-9.33, -1.14, 23.96], [-12.14, -0.51, 23.11], [-11.39, -3.0, 21.96], [-9.38, -1.01, 21.22], [-12.21, -0.49, 20.52], [-10.84, -2.32, 18.95]], "relaxed_positions_A": [[-10.83, 1.29, 7.39], [-6.49, -3.55, 7.7], [-4.32, -1.92, 7.77], [-13.0, 0.57, 9.12], [-6.5, -3.67, 10.5], [-4.33, -1.83, 10.68], [-6.5, 0.04, 10.89], [-10.84, 2.54, 12.26], [-4.38, -1.69, 13.62], [-10.81, 0.19, 13.75], [-13.0, 2.08, 14.1], [-6.41, -2.24, 15.54], [-10.74, 0.59, 16.47], [-13.07, 2.14, 18.16], [-10.75, 3.84, 17.23], [-12.84, -0.84, 17.57], [-6.5, 1.29, 7.39], [-8.66, 3.18, 7.7], [-6.49, 4.81, 7.77], [-8.67, 0.57, 9.12], [-8.67, 3.06, 10.5], [-6.5, 4.9, 10.68], [-2.16, 0.04, 10.89], [-6.5, 2.54, 12.26], [-6.53, 5.07, 13.59], [-6.55, 0.13, 13.78], [-8.65, 2.02, 14.12], [-8.72, 4.43, 15.42], [-6.75, 0.41, 16.63], [-8.25, 2.74, 18.52], [-6.44, 4.28, 16.96], [-8.81, -0.4, 18.29], [-2.16, 1.29, 7.39], [-4.33, 3.18, 7.7], [-12.99, -1.92, 7.77], [-4.33, 0.57, 9.12], [-4.33, 3.06, 10.5], [-13.0, -1.83, 10.68], [-15.17, 0.04, 10.89], [-13.0, -4.19, 12.26], [-12.98, -1.63, 13.53], [-2.22, 0.13, 13.79], [-4.35, 2.02, 13.94], [-15.04, -2.12, 15.3], [-2.33, 0.38, 16.59], [-4.58, 2.14, 16.66], [-13.5, -3.44, 18.17], [-4.6, -0.24, 18.46], [-15.17, 1.29, 7.39], [-10.83, -3.55, 7.7], [-8.66, -1.92, 7.77], [-10.84, -6.16, 9.12], [-10.83, -3.67, 10.5], [-8.67, -1.83, 10.68], [-10.83, 0.04, 10.89], [-8.67, -4.19, 12.26], [-8.66, -1.73, 13.64], [-15.22, 0.21, 13.73], [-10.91, -4.66, 14.08], [-10.96, -2.08, 15.44], [-15.06, 0.62, 16.43], [-11.16, -4.39, 16.91], [-8.66, -2.96, 16.96], [-17.16, 0.02, 18.25], [-7.39, 0.79, 31.05], [-6.79, -1.87, 30.58], [-4.74, 0.01, 29.44], [-7.4, 0.74, 28.59], [-6.79, -1.89, 27.76], [-4.75, -0.03, 26.75], [-7.41, 0.7, 25.84], [-6.8, -1.92, 24.9], [-4.67, 0.02, 24.01], [-7.33, 0.68, 23.1], [-6.86, -1.98, 22.04], [-4.72, -0.14, 21.28], [-7.18, 0.63, 20.41], [-6.72, -2.0, 19.26], [-2.7, 1.91, 31.05], [-2.1, -0.74, 30.58], [-10.88, -5.6, 29.44], [-2.7, 1.86, 28.59], [-2.1, -0.77, 27.76], [-10.89, -5.64, 26.75], [-2.71, 1.82, 25.84], [-2.11, -0.8, 24.9], [-10.88, -5.62, 23.86], [-2.66, 1.79, 23.03], [-2.05, -0.87, 22.04], [-10.96, -5.63, 20.99], [-2.8, 1.53, 20.37], [-2.06, -1.21, 19.29], [-8.84, -3.7, 31.05], [-14.74, 0.38, 30.58], [-12.69, 2.25, 29.44], [-8.84, -3.75, 28.59], [-14.74, 0.35, 27.76], [-12.7, 2.22, 26.75], [-8.85, -3.79, 25.84], [-14.75, 0.32, 24.9], [-12.7, 2.23, 24.0], [-8.91, -3.79, 23.05], [-14.75, 0.23, 22.13], [-12.84, 2.16, 21.25], [-8.88, -3.78, 20.43], [-14.69, 0.21, 19.41], [-10.65, 4.15, 31.05], [-10.04, 1.5, 30.58], [-8.0, 3.38, 29.44], [-10.65, 4.1, 28.59], [-10.04, 1.48, 27.76], [-8.0, 3.34, 26.75], [-10.66, 4.06, 25.84], [-10.06, 1.44, 24.9], [-7.92, 3.37, 23.99], [-10.66, 4.04, 23.1], [-10.32, 1.43, 22.12], [-8.1, 3.12, 21.28], [-10.64, 4.01, 20.44], [-10.59, 1.39, 19.34], [-5.95, 5.27, 31.05], [-5.35, 2.62, 30.58], [-14.14, -2.23, 29.44], [-5.95, 5.22, 28.59], [-5.35, 2.6, 27.76], [-14.14, -2.27, 26.75], [-5.96, 5.18, 25.84], [-5.36, 2.56, 24.9], [-14.21, -2.34, 23.94], [-5.97, 5.18, 23.02], [-5.41, 2.55, 22.1], [-14.07, -2.46, 21.16], [-5.89, 5.0, 20.4], [-5.45, 2.47, 19.35], [-12.09, -0.34, 31.05], [-11.49, -2.99, 30.58], [-9.44, -1.11, 29.44], [-12.09, -0.39, 28.59], [-11.49, -3.01, 27.76], [-9.45, -1.15, 26.75], [-12.1, -0.43, 25.84], [-11.5, -3.04, 24.9], [-9.3, -1.1, 24.01], [-12.11, -0.5, 23.14], [-11.42, -3.07, 21.99], [-9.37, -1.04, 21.25], [-12.17, -0.52, 20.56], [-10.85, -2.37, 19.01]], "largest_force_eV_per_A": 0.021}, "notes_on_the_results": {"warnings": ["The joined cell has rearranged, moving an atom of Au in AuSn by 1.7 Å, and another search could end elsewhere."]}, "run_times": ["structure search with the learned potential PET-MAD and D3 (148 atoms): 407 s on 16 vCPUs (AMD EPYC).", "r²SCAN+rVV10 relaxation of a slab in our DFT code, 7 runs (64 to 148 atoms): 54 to 590 s each on 16 vCPUs (AMD EPYC).", "r²SCAN+rVV10 single point of a slab in our DFT code, 3 runs (148 atoms): 276 to 451 s each on 60 vCPUs (Intel Xeon).", "r²SCAN+rVV10 single point of a slab in our DFT code, 4 runs (64 to 84 atoms): 62 to 139 s each on 16 vCPUs (AMD EPYC, Intel Xeon)."]}